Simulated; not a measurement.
{"step": "AlCl2* → AlCl* + Cl*", "face": "γ-TiAl(110)", "about": "Part of a network of reactions for the thermal atomic layer deposition of TiAl on itself. The slab was cut from the crystal at rev-vdW-DF2's lattice (a = 2.808, c = 4.064 Å), and is 8.4 Å thick, with its lowest 57% of atoms held and Al outermost. Its indices are those of the usual four-atom cell, whose a is √2 times that one. In rev-vdW-DF2 it had the lowest surface energy, by only 1 to 3%, of 8 endings of 5 low-index faces that aren't polar, each in its smallest cell, at chemical potentials midway between those of the film's equilibria with its two neighbouring solids. In rev-vdW-DF2's tests of this slab with Cl, CO and an adatom, a finer k-mesh than the energies' moved an energy of adsorption by up to 0.02 eV (1.3%), a wider cell (where the site was the same) by 0.02 eV (1.4%), and more held layers by 0.09 eV (6.0%), where the percentages are of those energies' mean size. The film is taken to be this form of the crystal, though it may grow in another, or be amorphous. The clean slab has no moment in rev-vdW-DF2, but r²SCAN+rVV10 has a magnetic state that is 5 meV an atom lower, which isn't used.", "method": "Plane-wave PAW DFT in our DFT code. rev-vdW-DF2 made the structures and vibrations, from starts that learned potentials proposed, and r²SCAN+rVV10, optB88-vdW and RPBE are single points on those structures. optB88-vdW is close kin to rev-vdW-DF2, so their agreement shows little, and RPBE has no dispersion, so it binds large fragments too weakly. A star marks what is adsorbed. Each fragment is alone in its cell on a clean face, where a film that grows is crowded and rough. Energies are electronic, with no zero-point energy unless they say so. The slab is Al48Ti36, with its lowest 48 atoms held, in a cell of 1.37 nm² by 25 Å, with a dipole correction. Its k-mesh is 2×2 shifted for structures and 3×3 for energies, which are extrapolated from a Gaussian smearing of 0.2 eV. Each energy had a search for lower electronic states. rev-vdW-DF2's also tested for a magnet, and the other methods have spin only where it found one. Wavenumbers are with the slab held still, so by the reduced mass the stretch of a bond to one of its atoms is too low, by up to about half where that atom is much the lighter. Reactants and products are each at their lowest found, and apart, from runs that aren't among those timed here. Atoms count as bonded within 1.22 times the sum of their covalent radii plus 0.1 Å, and hollows of different stacking aren't told apart.", "search": "The learned potential PET-MAD began 18 scans and 40 guesses with the bonds half made, and refined the lowest, which it also tried at 24 other places. Another learned potential climbed from 32 copies of the lowest tops. DFT tried 3 of the lowest paths, and a lower one may exist. Moves between sites and conformers are taken to be faster than the step. One calculator jumped between all these structures, which is the likely cause of any warning on its trajectory's energy.", "known_errors": ["Against 15 barriers of small molecules on Ru, Rh, Ir and NiAl, derived from measurements (three are those of functionals that match molecular beams, one of them RPBE), the mean absolute error was 0.41 eV (46% of the mean size) in rev-vdW-DF2, 0.50 (55%) in r²SCAN+rVV10, 0.35 (39%) in optB88-vdW and 0.16 (18%) in RPBE. On average rev-vdW-DF2 put the 7 from the gas 0.56 eV (77%) too low, the 5 splittings on the surface 0.29 eV (31%) too low and the 3 recombinations 0.28 eV (22%) too high. In rev-vdW-DF2, 29 differences between them of over 0.2 eV (0.87 on average) were 58% off, and 86% had the right sign. So rev-vdW-DF2 missed our pass mark (0.2 eV and 25%, with differences under 50% off and 85% right in sign). RPBE met it. Trends between faces are barely tested. No measured case had a halogen, a precursor or a large ligand, or was on Mo or a silicide.", "In all 26 whole reactions that were checked against tabulated enthalpies (of metal halides, carbonyls and RuO₄), all four methods put the way from the gaseous precursor to the film too far uphill, by a mean 1.6 to 1.9 eV a molecule (47% to 57% of the mean size). Their spread doesn't show this error, and how it's shared among the steps is unknown.", "A random 162 steps were searched again on PET-MAD alone, about three times as hard and from another seed. In rev-vdW-DF2 its top was over 0.1 eV lower (about 14% of a typical barrier) in 24, and that much higher in 11. Only 10 of the lower ones were converged saddles that lead to the products, and those were at most 0.5 eV lower.", "As a test of the program alone, VASP made r²SCAN+rVV10 single points on the same structures for 1099 steps of smaller fragments without spin. Its barriers differed from our DFT code's by a mean 0.004 eV (0.6% of their mean size), and by at most 0.03."], "outcome": "The top is a saddle that was converged on DFT's forces, with a negative curvature along its mode. DFT relaxations from its two sides gave the structures before and after it. Those could stop at 0.05 eV/Å, so either may be a shelf and no true minimum.", "top_above_the_reactants_eV": {"rev-vdW-DF2": 0.32, "r²SCAN+rVV10": 0.36, "optB88-vdW": 0.3, "RPBE": 0.3, "range": "0.06 eV, 19% of their mean size (0.06 eV without RPBE)"}, "reaction_energy_eV": {"rev-vdW-DF2": 0.24, "r²SCAN+rVV10": 0.27, "optB88-vdW": 0.24, "RPBE": 0.21, "range": "0.06 eV, 25% of their mean size (0.03 eV without RPBE)", "signs": "agree"}, "rates": {"about": "By transition-state theory, at kT/h over the highest in free energy of the top and the two sides, with no tunnelling, diffusion or count of equivalent paths. Where two fragments meet, a constant is per site, and is to be multiplied by both coverages. The adsorbate's atoms vibrate harmonically on a rigid slab, with imaginary modes and those under 50 cm⁻¹ raised to that, which understates the entropy of what is loosely bound.", "°C": [200, 300, 400], "forward": {"rev-vdW-DF2_zero_point_change_to_the_top_eV": -0.01, "rev-vdW-DF2_prefactor_over_the_top_at_300_°C_per_s": "3.8e+12", "log10_rate_constant_per_s": {"rev-vdW-DF2": [9.2, 9.8, 10.2], "r²SCAN+rVV10": [8.8, 9.5, 10.0], "optB88-vdW": [9.4, 10.0, 10.4], "RPBE": [9.5, 10.0, 10.4], "range": [0.7, 0.5, 0.4], "range_without_RPBE": [0.6, 0.5, 0.4]}}, "backward": {"rev-vdW-DF2_zero_point_change_to_the_top_eV": 0.0, "rev-vdW-DF2_prefactor_over_the_top_at_300_°C_per_s": "2.1e+12", "log10_rate_constant_per_s": {"rev-vdW-DF2": [11.5, 11.6, 11.7], "r²SCAN+rVV10": [11.4, 11.5, 11.7], "optB88-vdW": [11.6, 11.8, 11.8], "RPBE": [11.4, 11.6, 11.7], "range": [0.2, 0.3, 0.1], "range_without_RPBE": [0.2, 0.3, 0.1]}}}, "in_rev-vdW-DF2": {"apart": {"AlCl2*": "Al to 4 Al and 1 Ti; Cl to 1 Al (×2)", "AlCl*": "Al to 4 Al and 1 Ti", "Cl*": "Cl to 2 Al"}, "along_the_path": {"before": {"eV_against_the_top_on_the_structures_mesh": -0.31, "parting_Al1–Cl3_Å": 2.3, "bonded": "Al to 4 Al and 1 Ti; Cl to 1 Al"}, "top": {"eV_against_the_top_on_the_structures_mesh": 0.0, "parting_Al1–Cl3_Å": 3.42, "bonded": "Al to 4 Al and 1 Ti; Cl to 1 Al"}, "after": {"eV_against_the_top_on_the_structures_mesh": -0.09, "parting_Al1–Cl3_Å": 3.8, "bonded": "Al to 4 Al and 1 Ti; Cl to 2 Al"}}, "at_the_top": {"bonds_to_the_slab_Å": {"Al1–Ti(s)": [2.54], "Al1–Al(s)": [2.74, 2.77, 2.94, 2.97], "Cl3–Al(s)": [2.24]}, "own_bonds_Å": {"Al1–Cl2": 2.12}, "bader_charge_e": -1.1, "bader_charges_e": {"Al1": 0.53, "Cl2": -0.8, "Cl3": -0.83}, "work_function_eV": {"clean": 4.29, "with_it": 4.88}, "d_band_centre_of_the_bonded_atoms_when_clean_eV": 1.13, "largest_move_of_a_slab_atom_Å": 0.21, "wavenumbers_cm-1": "48i 40 50 68 106 170 199 261 531", "structure_Å": "Al1 0.00 0.00 1.22; Cl2 -0.17 -0.32 3.30; Cl3 2.13 2.47 2.24; Ti(s) 0.07 0.29 -1.31; Al(s) 2.21 -1.14 -0.01; Al(s) -2.17 -1.12 -0.02; Al(s) 2.20 1.67 0.15; Al(s) -2.08 1.67 0.00"}}, "run_times": ["a search for a fragment's poses with the learned potential PET-MAD (87 atoms): 459 s on 16 vCPUs (AMD EPYC).", "a search for a step's saddles with the learned potential PET-MAD (87 atoms): 600 s on 16 vCPUs (AMD EPYC).", "rev-vdW-DF2 search for a saddle and its ends in our DFT code, with the learned potential PET-MAD choosing the steps, 2 runs (87 atoms): 291 to 601 s each on 16 vCPUs (AMD EPYC, Intel Xeon).", "rev-vdW-DF2 relaxation of a slab in our DFT code (84 atoms): 24 s on 16 vCPUs (AMD EPYC).", "rev-vdW-DF2 single point on a slab in our DFT code, with a search for lower electronic states, 3 runs (84 to 87 atoms): 22 to 363 s each on 16 vCPUs (AMD EPYC, Intel Xeon).", "r²SCAN+rVV10 single point on a slab in our DFT code, with a search for lower electronic states, 2 runs (84 to 87 atoms): 85 to 329 s each on 16 vCPUs (AMD EPYC, Intel Xeon).", "optB88-vdW single point on a slab in our DFT code, with a search for lower electronic states, 2 runs (84 to 87 atoms): 35 to 88 s each on 16 vCPUs (AMD EPYC, Intel Xeon).", "RPBE single point on a slab in our DFT code, with a search for lower electronic states, 2 runs (84 to 87 atoms): 26 to 36 s each on 16 vCPUs (AMD EPYC).", "searches for saddles and their ends with a learned potential, and not DFT (87 atoms): 21 s on one shared H100.", "rev-vdW-DF2 force constants of an adsorbate by finite differences in our DFT code (87 atoms): 544 s on 16 vCPUs (Intel Xeon)."]}